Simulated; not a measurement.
{"material": "Fd-3m TiW(111) [bcc (111)] on Fddd TiGe₂(010)", "family": "joints between two conductors", "design": {"substrate": "TiGe2", "film": "TiW", "fit": 1}, "method": "One abrupt interface between two stoichiometric slabs in vacuum, at 0 K, with the film strained to the substrate. Indices are on the axes of each space group's standard setting. Each crystal was relaxed beforehand in r²SCAN+rVV10 in VASP. The learned potential PET-MAD ranked its faces and endings, and with D3 chose the arrangement, and but for magnetic metals and some other magnets set the film's thinning and inner displacements and each slab's far face, which DFT holds as they are. r²SCAN+rVV10 in our DFT code (PAW, 480 eV, dipole correction) relaxed up to 6 Å on each side of the interface, and the same atoms of each slab alone, for up to three pairs of endings. The values are those of the pair with the highest work of separation less the cost of its two cuts, which is the potential's less what the bare slabs gain in DFT.", "check_against_measurements": {"summary": "The works were compared with published values for 30 pairs. The 6 pairs of solid elements, whose values rest on estimated surface energies, were 0.27 J/m² off (root mean square), but the 24 of a metal on a carbide, nitride or boride, mostly measured as liquid drops and then raised by 28% (the median by which the solid metals' calculated surface energies exceed their liquids' measured surface tensions), were 1.3 J/m² too high on average, and their differences hardly beat predicting none (1.15 against 1.26 J/m²). The work functions of 41 faces, nearly all of elements, were 0.31 eV off, and 0.11 eV too low on average. Works between other compounds, and the distance, are unchecked. About a fifth of the library was added after this comparison: most of its magnets, ordered alloys and semimetals, every crystal of over 24 atoms, and those with Pr, Nd or a noble gas.", "properties": {"work of separation": {"bar": "missed, with an error in a change of 1.18 J/m², against a bar of 0.45 and 1.44 for predicting no change", "least_change_taken_as_resolved": "1.45 J/m²"}, "contact potential": {"bar": "missed, with an error in a change of 0.41 eV, against a bar of 0.30 and 0.82 for predicting no change", "least_change_taken_as_resolved": "0.45 eV"}}}, "warnings": ["Under this face, TiW's ordered cell has planes with unlike shares of Ti and W, where a random alloy's are alike. So its bare levels and the values belong to this ordering and ending, and needn't be the alloy's.", "TiW is a small ordered cell, which stands for a crystal whose mixed atoms are usually disordered.", "Nothing tests how far the two crystals would react in time, or whether this interface could be grown. Other faces, endings or oxygen contents can give very different values."], "caution": "Some of these results are doubtful; see the notes after them.", "substrate": {"formula": "TiGe2", "space_group": "Fddd", "lattice_lengths_A": [5.016, 8.589, 8.74], "face": "(010)", "cells_in_the_ending": 1, "outer_planes_before_relaxing": "Ge, Ti at 0.7 Å, Ge at 1.4 Å, Ge at 2.1 Å", "on_the_relaxed_bare_face": "each element's outermost atom lies at a depth of 0.0 Å for Ge and 0.7 Å for Ti", "bare_work_function_eV": 4.67}, "film": {"formula": "TiW", "space_group": "Fd-3m", "lattice_lengths_A": [6.341, 6.341, 6.341], "face": "(111)", "cells_in_the_ending": 1, "outer_planes_before_relaxing": "Ti, W at 0.9 Å, W at 1.8 Å, Ti at 2.7 Å", "on_the_relaxed_bare_face": "each element's outermost atom lies at a depth of 0.0 Å for Ti and 1.0 Å for W", "note": "The lattice lengths are the unstrained crystal's, and the bare levels the strained film's.", "bare_work_function_eV": 3.29}, "fit": "4 cells of TiW(111) on 3 of TiGe₂(010), with [1-10] along [30-1], in 65.8 Å² and 118 atoms; the film is strained by −2.5% and −3.1% in the plane and +3.1% along its normal", "values": {"work_of_separation_J_per_m2": 3.62, "shortest_distance_across_A": 2.53, "contact_potential_eV": -1.37}, "standard_errors": {"work_of_separation_J_per_m2": 0.15, "contact_potential_eV": 0.52, "shortest_distance_across_A": 0.02}, "definitions": {"work_of_separation_J_per_m2": "The energy to part the interface into two relaxed slabs, with the film still strained.", "shortest_distance_across_A": "The shortest distance between an atom of the substrate and one of the film.", "contact_potential_eV": "The film's work function less the substrate's, on the bare faces that join.", "standard_errors": "Rough allowances for tied endings, a field in a slab, charge in r²SCAN's bands or a semimetal's gap on the k-mesh. They aren't statistical, and leave out the method's own error."}, "search": ["the learned potential PET-MAD, with D3's dispersion, relaxed 30 placings of 3 pairs of endings, and has a work of separation of 4.20 J/m² for this one", "TiGe₂ ends, before relaxing and in one cell of its face, in Ge, Ti at 0.7 Å, Ge at 1.4 Å, Ge at 2.1 Å", "TiW ends, before relaxing and in one cell of its face, in Ti, W at 0.9 Å, W at 1.8 Å, Ti at 2.7 Å", "TiW's indices are on its ordered cell's axes, and its (111) is the (111) face of its parent bcc"], "other_endings": ["in the same DFT with TiW ending in Ti, Ti at 0.9 Å, W at 1.8 Å, W at 2.7 Å, which ranks 0.10 J/m² behind: contact potential −1.33 eV and work of separation 3.81 J/m², with a bare work function of 3.34 eV for TiW and Ti–Ti nearest across (its joined cell's furthest atom, of Ge, moved 2.63 Å; less sure, for a rearranged joined cell)", "in the same DFT with TiW ending in W, W at 0.9 Å, Ti at 1.8 Å, Ti at 2.7 Å, which ranks 0.11 J/m² behind: contact potential −0.34 eV and work of separation 3.91 J/m², with a bare work function of 4.33 eV for TiW and W–Ge nearest across (its joined cell's furthest atom, of Ge, moved 2.88 Å; less sure, for a rearranged joined cell)", "another pair of endings ties with the first, in this ranking or in the potential's alone, so its values could have come first"], "bonding": "shortest distance across 2.53 Å (Ti–Ti, the film's atom first); contacts within 1.17 times their covalent radii and 0.7 Å of both atoms' shortest: Ti–Ti 9.1 per nm² at 2.53–3.01 Å, Ti–Ge 22.8 per nm² at 2.54–3.09 Å, W–Ge 19.8 per nm² at 2.59–3.22 Å, W–Ti 1.5 per nm² at 2.80 Å", "structure": {"cell_A": [[7.523, 4.37, 0.0], [-7.523, 4.37, 0.0], [0.0, 0.0, 40.32]], "symbols": "Ge Ti Ge Ge Ti Ge Ge Ti Ge Ge Ti Ge Ge Ti Ge Ge Ti Ge Ge Ti Ge Ge Ti Ge Ge Ti Ge Ge Ti Ge Ge Ti Ge Ge Ti Ge Ge Ti Ge Ge Ti Ge Ge Ti Ge Ge Ti Ge Ge Ti Ge Ge Ti Ge Ti W W Ti Ti W W Ti Ti W W Ti Ti W W Ti Ti W W Ti Ti W W Ti Ti W W Ti Ti W W Ti Ti W W Ti Ti W W Ti Ti W W Ti Ti W W Ti Ti W W Ti Ti W W Ti Ti W W Ti Ti W W Ti", "substrate_atoms": 54, "positions_from_the_learned_potential_A": [[1.27, 6.56, 6.66], [-2.5, 4.37, 7.37], [-1.24, 6.55, 7.87], [0.0, 4.36, 8.48], [1.25, 6.55, 9.43], [-2.51, 4.37, 10.1], [-1.26, 6.56, 10.74], [-0.0, 4.37, 11.47], [1.25, 6.55, 12.2], [-2.51, 4.37, 12.93], [-1.25, 6.57, 13.6], [-0.0, 4.38, 14.32], [1.3, 6.58, 15.12], [-2.48, 4.41, 15.9], [-3.77, 2.27, 16.58], [0.02, 4.5, 17.13], [1.28, 6.66, 18.02], [-2.33, 4.99, 18.92], [-3.75, 6.56, 6.66], [-7.52, 4.37, 7.37], [1.26, 2.18, 7.87], [-5.01, 4.36, 8.48], [-3.76, 6.55, 9.43], [-7.52, 4.37, 10.1], [1.25, 2.19, 10.74], [-5.02, 4.37, 11.47], [-3.76, 6.55, 12.2], [0.0, 0.0, 12.93], [1.25, 2.18, 13.65], [-5.04, 4.34, 14.3], [-3.78, 6.52, 14.85], [-7.49, 4.36, 15.74], [-1.2, 6.58, 16.31], [-5.12, 4.52, 17.52], [3.85, 2.29, 17.39], [0.2, 0.88, 19.85], [-1.24, 2.19, 6.66], [2.51, 4.37, 7.37], [-3.75, 2.18, 7.87], [5.02, 4.36, 8.48], [-1.25, 2.18, 9.43], [2.51, 4.37, 10.1], [3.76, 6.56, 10.74], [5.02, 4.37, 11.47], [-1.25, 2.18, 12.2], [2.51, 4.37, 12.93], [-3.75, 2.18, 13.71], [5.02, 4.37, 14.41], [-1.32, 2.18, 15.12], [2.46, 4.37, 15.7], [1.21, 2.16, 16.34], [6.16, 3.94, 18.1], [-1.2, 2.31, 17.9], [3.43, 4.8, 18.13], [-3.53, 2.94, 33.66], [5.25, 5.12, 32.62], [-1.02, 2.93, 31.89], [-3.53, 2.94, 30.88], [5.24, 5.12, 29.92], [-1.03, 2.94, 28.99], [-3.54, 2.94, 28.06], [5.24, 5.12, 27.11], [-1.03, 2.94, 26.17], [-3.54, 2.94, 25.22], [5.24, 5.12, 24.28], [-1.06, 2.92, 23.35], [-3.59, 2.92, 22.34], [5.27, 5.13, 21.45], [-1.11, 2.97, 20.61], [1.52, 2.96, 18.73], [0.23, 5.12, 33.66], [1.49, 2.93, 32.62], [2.74, 5.12, 31.89], [0.23, 5.12, 30.88], [1.48, 2.94, 29.92], [2.73, 5.12, 28.99], [0.22, 5.12, 28.06], [1.48, 2.94, 27.11], [2.73, 5.12, 26.17], [0.22, 5.12, 25.22], [1.47, 2.93, 24.29], [2.73, 5.12, 23.36], [0.23, 5.14, 22.44], [1.48, 2.9, 21.51], [2.68, 5.11, 20.6], [4.15, 2.97, 19.81], [0.23, 0.75, 33.66], [1.49, 7.3, 32.62], [-4.79, 5.12, 31.89], [0.23, 0.75, 30.88], [1.48, 7.31, 29.92], [-4.79, 5.12, 28.99], [0.22, 0.75, 28.06], [1.48, 7.31, 27.11], [-4.79, 5.12, 26.17], [0.22, 0.75, 25.22], [1.48, 7.31, 24.28], [-4.79, 5.11, 23.31], [0.24, 0.72, 22.45], [1.48, 7.33, 21.35], [-4.77, 5.12, 20.35], [-3.65, 2.81, 19.38], [3.99, 2.94, 33.66], [-2.27, 5.12, 32.62], [-1.02, 7.3, 31.89], [3.99, 2.94, 30.88], [-2.28, 5.12, 29.92], [-1.03, 7.31, 28.99], [3.98, 2.94, 28.06], [-2.29, 5.12, 27.11], [-1.03, 7.31, 26.17], [3.98, 2.94, 25.22], [-2.29, 5.12, 24.31], [-1.02, 7.31, 23.35], [4.0, 2.95, 22.43], [-2.33, 5.12, 21.56], [-0.95, 7.27, 20.53], [0.15, 5.02, 19.74]], "relaxed_positions_A": [[1.27, 6.56, 6.66], [-2.5, 4.37, 7.37], [-1.24, 6.55, 7.87], [0.0, 4.36, 8.48], [1.25, 6.55, 9.43], [-2.51, 4.37, 10.1], [-1.26, 6.56, 10.74], [-0.0, 4.37, 11.47], [1.25, 6.55, 12.2], [-2.51, 4.37, 12.93], [-1.25, 6.57, 13.63], [-0.01, 4.39, 14.34], [1.3, 6.59, 15.13], [-2.5, 4.41, 15.97], [-3.78, 2.27, 16.63], [0.03, 4.48, 17.17], [1.25, 6.68, 18.07], [-2.39, 4.94, 18.92], [-3.75, 6.56, 6.66], [-7.52, 4.37, 7.37], [1.26, 2.18, 7.87], [-5.01, 4.36, 8.48], [-3.76, 6.55, 9.43], [-7.52, 4.37, 10.1], [1.25, 2.19, 10.74], [-5.02, 4.37, 11.47], [-3.76, 6.55, 12.2], [0.0, 0.0, 12.93], [1.25, 2.18, 13.67], [-5.04, 4.35, 14.34], [-3.77, 6.54, 14.87], [-7.49, 4.38, 15.79], [-1.2, 6.57, 16.36], [-5.11, 4.53, 17.61], [3.88, 2.31, 17.4], [0.22, 0.84, 19.9], [-1.24, 2.19, 6.66], [2.51, 4.37, 7.37], [-3.75, 2.18, 7.87], [5.02, 4.36, 8.48], [-1.25, 2.18, 9.43], [2.51, 4.37, 10.1], [3.76, 6.56, 10.74], [5.02, 4.37, 11.47], [-1.25, 2.18, 12.2], [2.51, 4.37, 12.93], [-3.76, 2.18, 13.73], [5.02, 4.37, 14.48], [-1.32, 2.19, 15.13], [2.45, 4.38, 15.72], [1.22, 2.18, 16.35], [6.15, 3.91, 18.14], [-1.18, 2.27, 17.95], [3.32, 4.78, 18.17], [-3.51, 2.92, 33.73], [5.27, 5.1, 32.69], [-1.01, 2.91, 31.96], [-3.52, 2.92, 30.95], [5.26, 5.1, 29.99], [-1.01, 2.91, 29.05], [-3.52, 2.91, 28.13], [5.26, 5.1, 27.18], [-1.01, 2.91, 26.24], [-3.52, 2.91, 25.29], [5.26, 5.1, 24.36], [-1.04, 2.91, 23.4], [-3.59, 2.88, 22.41], [5.27, 5.12, 21.48], [-1.08, 2.95, 20.67], [1.51, 2.87, 18.78], [0.25, 5.1, 33.73], [1.51, 2.91, 32.69], [2.76, 5.1, 31.96], [0.25, 5.1, 30.95], [1.5, 2.91, 29.99], [2.75, 5.1, 29.05], [0.24, 5.1, 28.13], [1.49, 2.91, 27.18], [2.75, 5.1, 26.24], [0.24, 5.1, 25.29], [1.5, 2.91, 24.34], [2.74, 5.11, 23.44], [0.22, 5.13, 22.51], [1.5, 2.9, 21.56], [2.68, 5.09, 20.65], [4.17, 2.98, 19.82], [0.25, 0.73, 33.73], [1.51, 7.28, 32.69], [-4.77, 5.1, 31.96], [0.25, 0.73, 30.95], [1.5, 7.28, 29.99], [-4.77, 5.1, 29.05], [0.24, 0.73, 28.13], [1.49, 7.28, 27.18], [-4.77, 5.1, 26.24], [0.24, 0.73, 25.29], [1.5, 7.29, 24.36], [-4.76, 5.09, 23.36], [0.27, 0.72, 22.54], [1.5, 7.3, 21.41], [-4.74, 5.08, 20.42], [-3.62, 2.73, 19.45], [4.01, 2.92, 33.73], [-2.26, 5.1, 32.69], [-1.01, 7.28, 31.96], [4.01, 2.92, 30.95], [-2.26, 5.1, 29.99], [-1.01, 7.28, 29.05], [4.0, 2.91, 28.13], [-2.27, 5.1, 27.18], [-1.01, 7.28, 26.24], [4.0, 2.91, 25.29], [-2.27, 5.1, 24.37], [-1.0, 7.3, 23.42], [4.01, 2.94, 22.5], [-2.31, 5.1, 21.59], [-0.93, 7.26, 20.61], [0.16, 5.0, 19.78]], "largest_force_eV_per_A": 0.062}, "notes_on_the_results": {"warnings": ["The joined cell has rearranged, moving an atom of Ge in TiGe₂ by 1.5 Å and an atom of Ti in TiW by 2.6 Å, and another search could end elsewhere."]}, "run_times": ["structure search with the learned potential PET-MAD and D3 (118 atoms): 365 s on 16 vCPUs (AMD EPYC).", "r²SCAN+rVV10 relaxation of a slab in our DFT code, 8 runs (54 to 118 atoms): 39 to 269 s each on 16 vCPUs (AMD EPYC, Intel Xeon).", "r²SCAN+rVV10 single point of a slab in our DFT code, 7 runs (54 to 118 atoms): 40 to 295 s each on 16 vCPUs (AMD EPYC, Intel Xeon)."]}